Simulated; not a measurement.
{"formula": "Li2TaNbO4", "space_group": "P-6m2", "property": "effective masses", "method": {"name": "r²SCAN without spin–orbit coupling or phonons, as the bare bands' conductivity masses, averaged over each edge's carriers at 300 K", "program": "The DFT code and BoltzTraP2 26.3.1"}, "notes": ["A carrier's mass is the harmonic mean over directions.", "The distance to the next band is the least at one k-point, among the states within 0.1 eV of the edge.", "Spin–orbit coupling on its heavy atoms can change the masses markedly.", "Values are capped at 50 mₑ. A heavier mass is only rough, and the interpolation's noise can make it far too light.", "The remaining notes are on the crystal's structure and ground state.", "The gap in r²SCAN is typically 20 to 30% too narrow, by our tests."], "caution": "Some of these results are doubtful; see the notes after them.", "values": {"electron_mass_mₑ": 3.1, "electron_masses_by_direction_mₑ": {"in the ab plane": 2.1, "along c": "over 50"}, "electron_density_of_states_mass_mₑ": 6.3, "effective_density_of_conduction_states_at_300_K_per_cm3": 4e+20, "conduction_bottom_at": "Γ", "distance_to_the_next_conduction_band_eV": 0.0, "hole_mass_mₑ": 0.86, "hole_masses_by_direction_mₑ": {"in the ab plane": 0.63, "along c": 2.9}, "hole_density_of_states_mass_mₑ": 0.93, "effective_density_of_valence_states_at_300_K_per_cm3": 2.3e+19, "valence_top_at": "Γ", "distance_to_the_next_valence_band_eV": 0.29}, "structure": {"cell": {"a": 2.897, "c": 10.46}, "sites": [["Li", "2g", 0, 0, 0.2504], ["Ta", "1c", "1/3", "2/3", 0], ["Nb", "1f", "2/3", "1/3", 0.5], ["O", "2h", "1/3", "2/3", 0.3733], ["O", "2i", "2/3", "1/3", 0.1274]], "relaxed_in": "r²SCAN", "starting_structure": "a calculated one from the Open Quantum Materials Database"}, "ground_state": {"method": "r²SCAN", "program": "dft", "energy_above_hull_meV_per_atom": 0, "magnetic_order": "none"}, "notes_on_the_results": {"notes": ["Electrons, whose edge lies at Γ: 2.06 mₑ in the ab plane and 350 along c, with a harmonic mean of 3.09. Their density-of-states mass, with all bands and valleys, is 6.34 mₑ. Two bands meet at the edge, to within 5 meV."], "on_the_method": {"known_error": "We have no test on bands as narrow as its electrons', whose masses depend strongly on the functional, and whose real carriers often hop as small polarons, while in our tests the holes' masses of nine semiconductors were 13% off HSE06's."}}, "run_times": {"this_property": ["r²SCAN single point with band energies, 5 runs (8 atoms, 192 k-points): from 6 s (bands at 73 k-points) to 12 s (bands at 320 k-points) on 4 vCPUs (AMD EPYC), summing to 46 s.", "BoltzTraP2, band interpolation and Boltzmann transport (8 atoms, 4 bands, 244 irreducible k-points): 9 s on 4 vCPUs (AMD EPYC).", "Together these used 3.7 vCPU-minutes."]}}